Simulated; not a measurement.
{"formula": "YF3", "space_group": "P6_3/m", "property": "electric field gradients and quadrupole couplings", "method": {"name": "r²SCAN", "program": "dft", "known_error": "In our tests on 74 crystals, 83 quadrupole couplings of various elements lay typically 10% from the measured ones, and within 25% four times in five, though small ones can be far off."}, "notes": ["The gradients are for atoms at rest. Vzz is the tensor's principal value of largest size.", "The remaining notes are on the crystal's structure and ground state.", "The gap of a halide in r²SCAN is typically 25 to 35% too narrow, by our tests."], "values": {"sites": {"Y": {"Vzz_1e21_V_per_m2": -2.29, "asymmetry": 0.0}, "F": {"Vzz_1e21_V_per_m2": -3.42, "asymmetry": 0.36, "Vzz_axis": "at right angles to c"}}}, "structure": {"cell": {"a": 5.872, "c": 3.576}, "sites": [["Y", "2c", "1/3", "2/3", 0.25], ["F", "6h", 0.4053, 0.0855, 0.25]], "relaxed_in": "r²SCAN", "starting_structure": "a calculated one from the Open Quantum Materials Database"}, "ground_state": {"method": "r²SCAN", "program": "dft", "energy_above_hull_meV_per_atom": 18, "magnetic_order": "none"}, "notes_on_the_results": {"notes": ["By Löwdin's projections, F's p orbital along the axis of Vzz holds 1.91 electrons, and the two across it 1.86 each on average. These counts move charge from anions to cations, so they compare only between sites with like neighbours, and to about 0.03 electron. In our tests an imbalance of under 0.2 electron followed the gradient poorly.", "The remaining notes are on the crystal's structure and ground state.", "The crystal lies 18 meV per atom above another structure of this formula, a measured one (COD 4124705) in space group Pnma."]}, "run_times": {"this_property": ["r²SCAN single point with electric field gradients (8 atoms, 539 k-points): 6 s on 4 vCPUs (AMD EPYC).", "r²SCAN single point (8 atoms, 539 k-points): 7 s on 4 vCPUs (AMD EPYC).", "Together these used 52 vCPU-seconds."]}}